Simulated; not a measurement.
{"formula": "MnNpBr5", "space_group": "C2/c", "property": "orbital make-up of the electronic states", "method": {"name": "r²SCAN+U (U = 1.7 eV on Mn and 1 eV on Np), with Löwdin's projections of the states", "program": "dft", "known_error": "We haven't tested it with a U on an f shell, and without a U another choice of orbitals often changes a share by 10 to 60% of itself, and typically moves a centre by 0.1 eV, or by 0.3 for an early metal's d and 0.7 for a metal's p."}, "notes": ["The DFT code projects the states on free atoms' orbitals, made orthogonal by Löwdin's method, and our own script averages over energy, so counts and shares are approximate.", "A shell's centre is the mean energy of the middle 80% of its filled states, over all its element's atoms, and its marks are the means around their 10% and 90% points. Its count includes its share of the bonds, so a formally empty shell has one too.", "Energies are from the valence-band top, and states are counted down to −12 eV, or −17 for Np 6d and Br 4p. A shell may have gaps between its marks, so its centre is a mean and needn't be a level. Weight in a distant band can pull a mark far out, and the centre too.", "The U lowers the filled states of the shell that it acts on and raises the empty ones, so these figures depend on its size.", "In reality the 5f states of Np are much changed by spin–orbit coupling and by correlation, which are left out, so their figures are only a rough guide.", "The shares of the highest filled and the lowest empty state are means over any states that are degenerate with them. Those within 0.3 eV can differ, since a flatter band nearby can outweigh that state.", "The rest of the states lies in shells that aren't named, such as most elements' outer s, or in no orbital, as between the atoms. Most metals' empty p shells aren't projected on, so their neighbours' counts and shares take in part of that weight.", "The d shell of Np is wide enough to take in part of the neighbours' states, so its weight in the filled states can be too high.", "These states are calculated without spin–orbit coupling, which would split Br 4p.", "The remaining notes are on the crystal's structure and ground state.", "The ground state's moments on neptunium are the spins alone, without the orbital moments that spin–orbit coupling brings. The real moments on neptunium, and their order, may be quite different, or they may vanish.", "In our tests on five chlorides and bromides, the gap in r²SCAN with a U was up to 1.5 eV too narrow.", "With spin–orbit coupling a gap in r²SCAN+U is usually too narrow, so it needn't be nearer the real one than the gap without.", "r²SCAN+U can choose the wrong magnetic order, or give one to a crystal that really has none."], "caution": "The crystal's structure or ground state is in some doubt; see the notes after the results.", "structure": {"cell": {"a": 11.271, "b": 10.155, "c": 10.876, "beta": 119.18}, "sites": [["Mn", "4e", 0, 0.1465, 0.25], ["Np", "4c", 0.25, 0.25, 0], ["Br", "4e", 0, 0.6744, 0.25], ["Br", "8f", 0.1166, 0.3065, 0.1649], ["Br", "8f", 0.1662, 0.0249, 0.4683]], "relaxed_in": "r²SCAN+U (U = 1.7 eV on Mn and 1 eV on Np)", "starting_structure": "a calculated one from the Alexandria database"}, "values": {"filled_shells": {"Mn 3d": {"electrons_per_atom": 5.2, "centre_eV": -3.99, "lower_mark_eV": -4.8, "upper_mark_eV": -1.9}, "Np 6d": {"electrons_per_atom": 1.7, "centre_eV": null, "lower_mark_eV": null, "upper_mark_eV": -2.1}, "Np 5f": {"electrons_per_atom": 4.2, "centre_eV": -0.54, "lower_mark_eV": -1.9, "upper_mark_eV": -0.2}, "Br 4p": {"electrons_per_atom": 5.4, "centre_eV": -2.49, "lower_mark_eV": -4.0, "upper_mark_eV": -1.6}}, "shares_within_0.3_eV_of_the_valence_band_top_percent": {"Np 5f": 80, "Br 4p": 18, "Mn 3d": 1, "the rest": 1}, "shares_within_0.3_eV_of_the_conduction_band_bottom_percent": {"Np 5f": 94, "Br 4p": 3, "Np 6d": 2, "the rest": 2}, "shares_of_the_highest_filled_state_percent": {"Np 5f": 73, "Br 4p": 25, "Mn 3d": 1, "the rest": 1}, "shares_of_the_lowest_empty_state_percent": {"Np 5f": 98, "Br 4p": 1, "the rest": 1}, "other_spins_edge_below_the_valence_band_top_eV": 1.4, "other_spins_edge_above_the_conduction_band_bottom_eV": 0.66, "top_and_bottom_have_opposite_spins": false}, "ground_state": {"method": "r²SCAN+U", "program": "dft", "energy_above_hull_meV_per_atom": 96, "magnetic_order": "ferromagnetic"}, "notes_on_the_results": {"notes": ["Part of Np 6d lies far down, among the s bands, which pull its lower mark down to −14.7 eV, and can pull its centre too, which comes out at −4.55 eV, so neither is given as a value.", "The remaining notes are on the crystal's structure and ground state.", "The electrons with a U may settle in several states, and this is the lowest that a search found in this cell."]}, "run_times": {"this_property": ["r²SCAN+U single point with density of states (14 atoms, 4×4×4 k-mesh, 8×8×8 k-mesh for the density of states, spin-polarised): 2.1 min on 16 vCPUs (Intel Xeon)."]}}